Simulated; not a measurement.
{"formula": "TaW3", "space_group": "Cm", "property": "plasma frequency and Fermi velocity", "method": {"name": "r²SCAN", "program": "The DFT code and BoltzTraP2 26.3.1", "known_error": "In our tests on 28 metals, its plasma frequencies missed the measured ones by 13% in the median and were mostly too high, most of all in the magnets Fe and FeSn, at 1.7 and 2.6 times the measured."}, "notes": ["The sums over the Fermi surface are at 300 K, without spin–orbit coupling. The plasma frequency is Drude's, unscreened. All electrons are taken to have one mean free path λ, which isn't calculated. Correlations that make electrons heavier are left out."], "caution": "Some of these results are doubtful; see the notes after them.", "structure": {"cell": {"a": 9.051, "b": 9.035, "c": 6.387, "beta": 90.05}, "sites": [["Ta", "2a", 0, 0, 0], ["Ta", "2a", 0.0003, 0, 0.4971], ["Ta", "2a", 0.2534, 0, 0.7499], ["Ta", "2a", 0.5036, 0, 0.4967], ["W", "2a", 0.253, 0, 0.2473], ["W", "2a", 0.5033, 0, 0.9995], ["W", "2a", 0.7503, 0, 0.247], ["W", "2a", 0.7504, 0, 0.7495], ["W", "4b", 0.0017, 0.2513, 0.247], ["W", "4b", 0.0018, 0.2511, 0.7494], ["W", "4b", 0.2519, 0.2509, 0.4973], ["W", "4b", 0.2518, 0.251, 0.9996]], "relaxed_in": "r²SCAN", "starting_structure": "a calculated one from the Alexandria database"}, "values": {"plasma_frequency_eV": 5.91, "rms_fermi_velocity_1e5_m_per_s": 7.84, "resistivity_times_mean_free_path_1e-16_ohm_m2": 12.6, "lowest_plasma_frequency_eV": 5.83, "highest_plasma_frequency_eV": 6.04, "resistivity_times_mean_free_path_along_best_axis_1e-16_ohm_m2": 12.1, "resistivity_times_mean_free_path_along_worst_axis_1e-16_ohm_m2": 12.8}, "ground_state": {"method": "r²SCAN", "program": "dft", "energy_above_hull_meV_per_atom": 14, "magnetic_order": "none"}, "notes_on_the_results": {"notes": ["The plasma frequency is 6.04 eV at 9° from [10−1], 5.85 at 27° from the normal to the ab plane and 5.83 along b, with a root mean square of 5.91. On their own k-mesh, these sums have 0.35 states per eV and atom at the Fermi level.", "The resistivity times λ is 12.1 × 10⁻¹⁶ Ω m² at 8° from [10−1], 12.7 at 27° from [101] and 12.8 along b, with a harmonic mean of 12.6.", "A check of the slopes at some points suggests that the interpolation makes the plasma frequency about 5% too low.", "The remaining notes are on the crystal's structure and ground state.", "Another structure of this formula, one from OQMD in space group Immm, lies 9 meV per atom below the crystal."]}, "run_times": {"this_property": ["r²SCAN single point with band energies, 31 runs (16 atoms, 180 k-points): from 22 s (bands at 78 k-points) to 1.9 min (bands at 842 k-points) on 16 vCPUs (AMD EPYC), summing to 43 min.", "BoltzTraP2, band interpolation and Boltzmann transport, 4 runs (16 atoms): from 10 s (13 bands, 78 irreducible k-points) to 18 s (15 bands, 1,651 irreducible k-points) on 4 vCPUs (AMD EPYC), summing to 53 s.", "BoltzTraP2, band interpolation and Boltzmann transport, 2 runs (16 atoms, 15 bands): 72 s (4,631 irreducible k-points) and 6.6 min (12,630 irreducible k-points) on 32 vCPUs (Intel Xeon).", "Together these used 16 vCPU-hours."]}}